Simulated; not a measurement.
{"formula": "LaHPo", "space_group": "P-6m2", "property": "point defect", "of": {"defect": "Sr on La's site"}, "method": {"name": "r²SCAN supercell at one k-point, searched from several starting structures in PBEsol, corrected for its size, and set against HSE06's band edges", "program": "VASP 6.6.1, with our DFT code for the band edges and the permittivity, and pydefect 0.10.1 for the correction", "known_error": "Twenty-four acceptors' levels were 0.26 eV from measured ones on average, and mostly too deep; formation energies were 0.5 eV off for Schottky and Frenkel pairs, nearly all in halides, and a like calculation of neutral oxygen vacancies was 0.8 eV off."}, "notes": ["Charges from +1 to −1 were calculated, in a supercell of 48 atoms whose images lie 11.4 Å apart. There, at one mean-value k-point, away from Γ, VASP relaxed ten defect structures with PBEsol, and then, with r²SCAN, the best at each charge that the defect held. A relaxation stops, often at its first step in the second functional, once it is predicted to gain under 4 meV more in the first or 8 meV in the second, and that gain is counted. One that runs out of steps may have up to 50 meV left. The size correction (after Kumagai and Oba) uses a static permittivity of 14.4 to 16.9 by axis.", "H₂ is taken as no richer than at 1000 K and 1 bar, and all else is at 0 K.", "This Sr has no valence electron left to give once the defect's charge is −1, so at +1 the further holes are on the host's atoms. Only the nearest neighbours are listed, so longer bonds may be left out.", "The remaining notes are on the crystal's structure and ground state.", "Nearly all the compounds of Po from which the hull is built are copies of like elements' compounds, so a missing competing phase is likelier than usual.", "Without spin–orbit coupling, the gap in r²SCAN of a compound of Pb, Bi or Po can be far wider than the real one, as it is in PbTe and Bi₂Te₃.", "With spin–orbit coupling a gap in r²SCAN is usually too narrow, so it needn't be nearer the real one than the gap without."], "caution": "Some of these results are doubtful; see the notes after them.", "values": {"host_band_gap_eV": 2.23, "stable_charges": [1, -1], "further_charges_may_be_stable": true, "transition_levels": [{"charges": "+1/-1", "above_valence_band_eV": 0.85, "below_conduction_band_eV": 1.39}], "formation_energy_with_fermi_level_at_valence_band_top_eV": {"+1": 0.99, "-1": 2.69}, "formation_energy_with_fermi_level_in_mid_gap_eV": 1.57, "growth_for_these_energies": {"favours_the_defect": "most", "chemical_potentials_from_elements_at_0_K_eV": {"Sr": -1.17, "La": -0.79}, "in_equilibrium_with": ["H₂ gas at 1000 K and 1 bar", "solid SrPo"]}}, "structure": {"cell": {"a": 4.294, "c": 4.568}, "sites": [["La", "1a", 0, 0, 0], ["H", "1c", "1/3", "2/3", 0], ["Po", "1f", "2/3", "1/3", 0.5]], "relaxed_in": "r²SCAN", "starting_structure": "a guess, made by putting other elements into another crystal's structure, with its cell estimated from like compounds, by learned potentials and a fit to DFT's volumes"}, "ground_state": {"method": "r²SCAN", "program": "our DFT code", "energy_above_hull_meV_per_atom": 0, "magnetic_order": "none"}, "notes_on_the_results": {"notes": ["Aligned by the mean electrostatic potential, HSE06's valence-band top lies 0.19 eV below r²SCAN's, and its conduction-band bottom 0.09 eV above r²SCAN's, whose gap is 1.95 eV with the supercell's settings. These values leave out spin–orbit coupling, which narrows the ground state's gap by 0.59 eV. Unless it is said below, a deep level stays put while those edges move, so its depth changes by that edge's shift.", "The level (+1/−1) is where those two charges cross, but the charge 0 may be stable between them, since not every starting structure settled in the search for a distortion that traps its hole. The charge of +1 may not be stable at all, since the state at a charge of 0 may lie lower.", "At a charge of −1, it has 3 H at 2.62 Å and 6 Po at 3.41 Å, where La had 3 H at 2.48 Å and 6 Po at 3.37 Å. At a charge of +1, it has 3 H at 2.42 to 2.91 Å and 6 Po at 3.32 to 3.50 Å, where La had 3 H at 2.48 Å and 6 Po at 3.37 Å, and one H atom has moved 3.8 Å off its site, and two H have formed a bond of 0.79 Å.", "Much of the conduction-band bottom lies on La, whose 4f levels r²SCAN misplaces, so the defect's levels are less sure than usual. Not every starting structure settled in the search for a distortion that traps a hole at a charge of −1, so a lower state at a charge of 0 may have been missed.", "These further numbers aren't settled. By r²SCAN's own states, at +1, 0 and −1, (0/−1) lies 0.16 eV inside the valence band."]}, "run_times": {"this_property": ["Our DFT code, r²SCAN single point (3 atoms, 135 k-points): 2 s on 4 vCPUs (Intel Xeon).", "Our DFT code, HSE06 single point with band energies (3 atoms, 135 k-points, bands at 4 k-points): 14 s on 16 vCPUs (AMD EPYC).", "Our DFT code, r²SCAN single point with band energies (3 atoms, 7×7×7 k-mesh, bands at 4 k-points): 3 s on 4 vCPUs (AMD EPYC).", "Our DFT code, r²SCAN DFPT Γ-point phonons, permittivity and Born charges with their ground state (3 atoms, 294 k-points, 384-point k-mesh for the field's response in a reduced basis, 1,440-point k-mesh for the sum of the electric susceptibility): 73 s on 4 vCPUs (AMD EPYC).", "pydefect, finite-size charge corrections, 19 runs: 2 to 3 s each on 4 vCPUs, summing to 45 s.", "Its runs, timed or not, include those on the perfect crystal, and any on an element, but not those behind its hull of competing phases."]}}